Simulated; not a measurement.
{"formula": "LaVO4", "space_group": "I4_1/a", "property": "relaxed structure and formation energy", "method": {"name": "r²SCAN", "program": "dft", "known_error": "On oxides and halides in our tests, it missed measured formation enthalpies by 0.07 eV per atom and volumes by 1% on average. Its competing phases and elements may have used one too. Put on one zero, their energies agreed within 0.13 meV per atom in nine of ten, but about one magnetic run in fifty ended in another state."}, "notes": ["The hull is built from a list of measured and predicted phases of these elements, in the same method. Most of those were relaxed by a learned potential and then loosely by DFT, which in a few left the potential's cell as it was.", "In our tests the cohesive energies of 22 transition metals missed by 0.4 eV per atom on average, and a compound carries its elements' errors in proportion.", "The formation energy is relative to double hcp La, bcc V and O₂ molecules.", "In our tests on thirteen oxides of pentavalent V, the gap in r²SCAN was from 13% narrower than the measured one to 30% wider, and more often wider."], "caution": "Some of these results are doubtful; see the notes after them.", "values": {"formation_energy_eV_per_atom": -3.269, "energy_above_hull_meV_per_atom": 18, "cohesive_energy_eV_per_atom": 6.6, "band_gap_eV": 3.51, "gap_is_direct": false, "least_direct_gap_eV": 3.6, "density_g_per_cm3": 5.22, "volume_Å3_per_atom": 13.46, "magnetic_order": "none", "dimensions_of_bonding": 3, "is_polar": false, "nearest_neighbours_Å": {"V–O": 1.72, "La–O": 2.52}, "neighbours": {"La": "8 O (4 at 2.52 and 4 at 2.53 Å) [LaO₈ triangular dodecahedron]", "V": "4 O at 1.72 Å [VO₄ tetrahedron, angles 107 to 115°]", "O": "1 V at 1.72 Å and 2 La at 2.52 and 2.53 Å"}, "shortest_distances_of_other_pairs_Å": {"La–V": 3.68, "La–La": 3.96, "V–V": 3.96}, "lowest_mixture_of_other_formulas": [{"formula": "LaV3O9", "space_group": "P2_1/m", "share_of_atoms": 0.523, "formation_energy_eV_per_atom": -2.836, "structure_is_from": "the Materials Project"}, {"formula": "La11V4O26", "space_group": "P-1", "share_of_atoms": 0.471, "formation_energy_eV_per_atom": -3.462, "structure_is_from": "the Materials Project"}, {"formula": "O2", "space_group": "C2/m", "share_of_atoms": 0.006, "formation_energy_eV_per_atom": -0.028, "structure_is_from": "the Materials Project"}], "energy_above_that_mixture_meV_per_atom": -154}, "measured": ["Measured on LaVO4 (monoclinic monazite, P21/c): band gap 3.5 eV (powder).", "Measured on LaVO4 (P21/c): optical gap 3.4 eV (roughly, from a Tauc plot that assumes an indirect gap, at room temperature, by diffuse reflectance, on a polycrystal).", "Measured on LaVO4 (P21/c): volume 13.91 Å³/atom (diffraction).", "Measured on LaVO4 (P21/c): volume 13.90 Å³/atom (293 K, diffraction)."], "structure": {"origin_choice": 2, "cell": {"a": 5.199, "c": 11.951}, "sites": [["La", "4a", 0, 0.25, 0.125], ["V", "4b", 0, 0.25, 0.625], ["O", "16f", 0.1269, 0.0022, 0.7025]], "relaxed_in": "r²SCAN", "before_relaxation": {"source": "a guess, made by putting other elements into a known structure and scaling its cell", "space_group": "C2/c", "cell": {"a": 7.332, "b": 11.501, "c": 5.198, "beta": 130.93}, "sites": [["La", "4e", 0, 0.1294, 0.25], ["V", "4e", 0, 0.6037, 0.25], ["O", "8f", 0.1442, 0.2964, 0.6553], ["O", "8f", 0.2359, 0.4661, 0.1838]]}}, "notes_on_the_results": {"notes": ["DFT reaches this structure both by itself and after a learned potential has taken the relaxation's first steps. No distortion of lower symmetry was looked for, except any that an order of spins or orbitals brings, so the crystal may be unstable against one.", "The crystal's relaxation began in space group C2/c with 12 atoms in the primitive cell, and ended within 0.03 Å of the higher symmetry of space group I4_1/a.", "Through its 8 O, La shares edges with 4 La, and corners with 8 V. Through its 4 O, V shares corners with 8 La.", "The crystal lies 18 meV per atom above another structure of this formula, one from the Materials Project in space group I4_1/amd. That structure has a formation energy of −3.287 eV per atom and 15.2 Å³ per atom, and is listed with 12 atoms in its primitive cell. On its own mesh of k-points, that structure's gap is 3.5 eV in r²SCAN. The Materials Project or the COD lists a sample in that space group.", "Another structure of this formula, a measured one (COD 2300278) in space group P2_1/c, lies 8 meV per atom below the crystal.", "The relaxed crystal is itself among the listed phases, one built by analogy with a form of LaNbO₄.", "No moments survive from a start with parallel spins.", "The band gap is indirect, from Γ to a point near k = (0, 0, 0.89). The least direct gap lies at Γ. Here k is in the reciprocal axes of the conventional cell."]}, "run_times": {"relaxation_and_ground_state": ["The learned potential PET-OMat, first guess at the structure, which DFT may not use (12 atoms): 9 s on 4 vCPUs (Intel Xeon).", "r²SCAN single point, 3 runs (12 atoms): from 12 s (60 k-points, spin-polarised) to 13 s (245 k-points) on 4 vCPUs (AMD EPYC), summing to 37 s.", "r²SCAN relaxation, 3 runs (12 atoms): from 9 s (36 k-points, 2 steps) to 20 s (60 k-points, 8 steps) on 4 vCPUs (AMD EPYC), summing to 43 s.", "r²SCAN single point with band energies, 3 runs (12 atoms, 75 k-points): from 8 s (bands at 12 k-points) to 12 s (bands at 81 k-points) on 4 vCPUs (AMD EPYC), summing to 28 s.", "Together these used 7.8 vCPU-minutes."]}}